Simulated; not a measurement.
{"formula": "Ba2CuGa7", "space_group": "P-4m2", "property": "relaxed structure and formation energy", "method": {"name": "r²SCAN", "program": "dft", "known_error": "On alloys and other crystals with few anions or none in our tests, it missed measured formation enthalpies by 0.05 eV per atom and volumes by 1.5% on average. Its competing phases and elements may have used any of our builds. Put on one zero, their energies agreed within 0.13 meV per atom in nine of ten, but about one magnetic run in fifty ended in another state."}, "notes": ["A learned potential took the relaxation's first steps, and DFT finished it. No distortion of lower symmetry was looked for, except any that an order of spins or orbitals brings, so the crystal may be unstable against one.", "The hull is built from a list of measured and predicted phases of these elements, in the same method. Most of those were relaxed by a learned potential and then loosely by DFT, which in a few left the potential's cell as it was.", "In our tests the cohesive energies of 22 transition metals missed by 0.4 eV per atom on average, and a compound carries its elements' errors in proportion.", "The states at the Fermi level are averaged over about 0.1 eV.", "A label such as Ga1 counts that element's sites, in the structure's order.", "The formation energy is relative to bcc Ba, fcc Cu and α-Ga.", "Our list of phases has no other structure of this formula, so none was compared."], "values": {"formation_energy_eV_per_atom": -0.443, "energy_above_hull_meV_per_atom": 28, "cohesive_energy_eV_per_atom": 3.23, "band_gap_eV": 0.0, "states_at_fermi_level_per_eV_per_atom": 0.27, "unenhanced_sommerfeld_coefficient_mJ_per_K2_per_mol_of_atoms": 0.65, "density_g_per_cm3": 6.29, "volume_Å3_per_atom": 21.8, "magnetic_order": "none", "dimensions_of_bonding": 3, "is_polar": false, "nearest_neighbours_Å": {"Cu–Ga": 2.59, "Ga–Ga": 2.59, "Ba–Ga": 3.42}, "neighbours": {"Ba": "14 Ga at 3.42 to 3.53 Å and 2 Cu at 3.50 Å", "Cu": "8 Ga (4 at 2.59 and 4 at 3.17 Å) and 4 Ba at 3.50 Å", "Ga1": "4 Ga at 2.59 Å, 4 Cu at 3.17 Å and 4 Ba at 3.50 Å", "Ga2 and Ga3": "8 Ga (4 at 2.66 and 4 at 3.17 Å) and 4 Ba at 3.53 Å [distorted cuboctahedron]", "Ga4": "5 Ga (4 at 2.66 and 1 at 2.68 Å) and 4 Ba at 3.42 Å", "Ga5": "2 Cu at 2.59 Å, 3 Ga (2 at 2.59 and 1 at 2.68 Å) and 4 Ba at 3.46 Å"}, "lowest_mixture_of_other_formulas": [{"formula": "BaGa4", "space_group": "I4/mmm", "share_of_atoms": 0.625, "formation_energy_eV_per_atom": -0.509, "structure_is_from": "the Materials Project"}, {"formula": "BaCu2Ga3", "space_group": "Cmcm", "share_of_atoms": 0.3, "formation_energy_eV_per_atom": -0.367, "structure_is_from": "OQMD"}, {"formula": "BaGa2", "space_group": "P6/mmm", "share_of_atoms": 0.075, "formation_energy_eV_per_atom": -0.577, "structure_is_from": "the Materials Project"}], "energy_above_that_mixture_meV_per_atom": 28}, "structure": {"cell": {"a": 4.484, "c": 10.843}, "sites": [["Ba", "2g", 0, 0.5, 0.248], ["Cu", "1a", 0, 0, 0], ["Ga", "1b", 0.5, 0.5, 0], ["Ga", "1c", 0.5, 0.5, 0.5], ["Ga", "1d", 0, 0, 0.5], ["Ga", "2g", 0, 0.5, 0.6326], ["Ga", "2g", 0, 0.5, 0.88]], "relaxed_in": "r²SCAN", "before_relaxation": {"source": "a calculated one from the Alexandria database", "space_group": "P-4m2", "cell": {"a": 4.539, "c": 10.951}, "sites": [["Ba", "2g", 0, 0.5, 0.248], ["Cu", "1a", 0, 0, 0], ["Ga", "1b", 0.5, 0.5, 0], ["Ga", "1c", 0.5, 0.5, 0.5], ["Ga", "1d", 0, 0, 0.5], ["Ga", "2g", 0, 0.5, 0.6331], ["Ga", "2g", 0, 0.5, 0.8785]]}}, "notes_on_the_results": {"notes": ["The relaxed crystal is itself among the listed phases, one from Alexandria.", "No moments survive from a start with parallel spins.", "Its electrons could fill whole bands, but these overlap the next by at least 1.48 eV."]}, "run_times": {"relaxation_and_ground_state": ["The learned potential PET-MAD, first guess at the structure, which DFT may not use (10 atoms): 16 s on 4 vCPUs (AMD EPYC).", "r²SCAN single point, 4 runs (10 atoms): from 7 s (144 k-points, light settings) to 17 s (384 k-points) on 4 vCPUs (AMD EPYC), summing to 48 s.", "r²SCAN relaxation, 2 runs (10 atoms): 13 s (384 k-points, 4 steps) and 16 s (196 k-points, 5 steps) on 16 vCPUs (AMD EPYC).", "r²SCAN single point with band energies (10 atoms, 196 k-points, bands at 121 k-points): 20 s on 16 vCPUs (Intel Xeon).", "Together these used 17 vCPU-minutes."]}}